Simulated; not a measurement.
{"material": "amorphous Nb₄₇Ti₃₈Si₁₅ oxide", "nominal_atomic_percent": {"Nb": 14.53, "O": 69.09, "Si": 4.64, "Ti": 11.75}, "how_its_cells_were_made": "The learned potential PET-MAD-S 1.6 cooled 6 melts of about 99 atoms (starting temperature 3300 to 4200 K) at 72 to 93 K/ps, with its pressure corrected to DFT's, to 45% of their starting temperature, and then to 300 K in a few ps. VASP, in r²SCAN+rVV10 without spin, then relaxed each glass's atoms and volume at 0 K. Springs kept the hot anions from pairing. So fast a quench leaves more disorder than a real glass has, and the composition may really crystallise or unmix.", "cell": "Number 1 of 6. One cell's values scatter about the glass's.", "atoms_in_the_cell": {"Nb": 14, "O": 69, "Si": 5, "Ti": 12}, "structure": {"method": "A learned potential's quench, last relaxed in r²SCAN+rVV10 by our DFT code.", "cubic_cell_side_angstrom": 10.936, "positions_angstrom": {"Nb": [[5.21, 5.85, 9.49], [1.66, 1.36, 2.42], [3.44, 9.96, 1.7], [10.44, 1.0, 8.38], [6.54, 10.65, 5.1], [7.97, 9.16, 2.21], [2.59, 7.32, 10.79], [9.59, 8.79, 7.06], [7.3, 0.2, 8.29], [8.21, 5.75, 5.85], [2.46, 8.14, 5.86], [9.32, 3.78, 8.83], [6.96, 3.67, 1.17], [0.5, 2.22, 5.41]], "O": [[7.08, 9.97, 9.7], [2.03, 5.41, 0.62], [4.62, 9.1, 3.1], [7.96, 10.71, 1.52], [1.62, 2.62, 3.94], [9.47, 6.69, 10.76], [10.59, 4.2, 0.83], [5.14, 8.45, 8.69], [1.04, 5.31, 3.04], [8.17, 4.28, 10.18], [3.28, 5.92, 9.42], [3.27, 0.4, 3.01], [4.92, 9.96, 0.46], [7.88, 5.3, 1.68], [5.29, 5.96, 7.51], [6.93, 9.62, 6.9], [2.0, 1.75, 6.44], [0.73, 7.41, 0.89], [5.94, 3.79, 2.77], [6.85, 6.91, 9.53], [10.82, 0.44, 6.53], [4.47, 8.46, 5.98], [7.52, 4.18, 5.02], [9.78, 8.68, 2.44], [9.57, 6.24, 4.65], [4.59, 7.27, 10.9], [7.11, 8.02, 0.88], [3.53, 10.79, 8.11], [8.43, 4.52, 7.38], [10.62, 2.66, 7.54], [2.28, 10.04, 5.69], [2.05, 3.01, 1.57], [9.28, 10.27, 8.32], [0.19, 4.14, 5.5], [4.5, 2.36, 6.71], [0.47, 8.78, 6.94], [9.54, 2.15, 4.8], [0.55, 0.5, 4.05], [6.98, 1.17, 3.93], [3.54, 1.92, 9.67], [5.14, 3.88, 8.82], [1.02, 0.36, 9.25], [5.29, 6.45, 3.1], [3.14, 7.12, 4.37], [7.12, 9.31, 3.91], [1.39, 9.94, 2.05], [2.63, 9.18, 10.55], [8.53, 2.62, 1.32], [8.51, 1.69, 8.63], [3.53, 4.73, 2.7], [0.86, 8.35, 4.33], [4.74, 4.61, 5.06], [10.85, 1.5, 1.6], [6.89, 6.99, 5.73], [2.76, 4.55, 7.27], [9.04, 7.06, 7.27], [9.45, 9.46, 5.35], [10.82, 4.88, 9.07], [5.95, 5.08, 0.14], [3.0, 7.82, 1.91], [1.23, 6.45, 6.17], [2.79, 7.55, 7.61], [7.43, 1.06, 6.35], [5.88, 1.29, 8.73], [4.8, 0.06, 5.34], [10.26, 2.29, 10.1], [1.12, 6.91, 9.52], [5.85, 2.52, 0.08], [2.66, 0.6, 0.69]], "Si": [[10.08, 2.64, 0.76], [4.12, 7.56, 3.16], [5.06, 2.43, 9.6], [4.92, 4.87, 3.47], [2.1, 4.57, 2.01]], "Ti": [[4.43, 4.16, 6.83], [1.87, 6.02, 7.97], [7.78, 6.3, 0.17], [7.83, 2.35, 5.02], [0.39, 5.68, 4.7], [0.38, 10.07, 5.18], [3.52, 0.76, 6.57], [5.87, 8.73, 10.37], [0.62, 8.39, 2.41], [2.74, 0.23, 9.78], [0.09, 5.75, 10.83], [5.69, 7.86, 7.04]]}}, "density": {"method": "The volume that VASP's r²SCAN+rVV10 gave after the learned potential's quench.", "known_error": "It was 4% from the measured density (root mean square) in 45 oxide glasses and dense films.", "g_per_cm3": 3.96}, "thermal_conductivity": {"method": "Calculated by the harmonic theory of Allen and Feldman, in r²SCAN+rVV10 without spin, by our plane-wave PAW DFT code. That relaxed the cell's atoms again at its volume, to 0.003 eV/Å, and found its force constants by perturbation theory, at 500 eV and Γ. They were interpolated to 4×4×4 wavevectors, with the long-ranged forces of the Born charges. A mode's diffusivity sums its couplings to the others by the heat flux, and we gave that sum's delta function a Gaussian's standard deviation of 1.2 meV, which is four spacings of the lower half of the modes. The modes have Bose–Einstein statistics, and the structure is frozen at every temperature. Anharmonicity, the long free paths of sound waves, any electrons' heat and a film's interfaces are left out.", "known_error": "It usually reads low, and it failed its check on films. For about 55 bulk oxide glasses at room temperature, it gave a median 0.8 of the measured value, and 0.65 to 1.1 for eight in ten. About a quarter of those were measured as diffusivities, which we multiplied by our own heat capacities. For 19 oxide and nitride films the median was 0.8 too, but that range was 0.5 to 1.6, and it predicted the changes between one laboratory's films no better than assuming none. In–Zn and In–Ga–Zn oxides read 0.45 to 0.75, and no oxide of Hf or Zr could be checked. Other temperatures are nearly unchecked, and the cold values can be much lower still, as Si₃N₄'s was at 100 K.", "cautions": ["Some of these results are doubtful; see the notes after them."], "at_300_k_w_per_m_k": 0.861, "along_x_y_and_z_at_300_k_w_per_m_k": [0.887, 0.89, 0.805], "by_temperature_w_per_m_k": {"100 K": 0.418, "150 K": 0.581, "200 K": 0.702, "250 K": 0.793, "300 K": 0.861, "400 K": 0.952, "500 K": 1.01, "600 K": 1.04}, "notes_on_the_results": {"cautions": ["In this cell, some interpolated modes away from Γ are imaginary, and are left out."]}}, "dielectric_response": {"method": "Perturbation theory in r²SCAN+rVV10 by our DFT code, on a shifted 2×2×2 mesh, with the ions' part from the harmonic modes at Γ. One soft mode can dominate that part in a cell.", "known_error": "These weren't themselves checked against measurements. In 356 oxide cells both constants were a median 2% above those of a method in VASP, whose static constant erred by about 25% against measured oxides. That one was 1.6 to 1.8 times too high for five of nine films with much La or Zr, and only 0.4 to 0.6 of the four highest measured constants, those of Nb₂O₅, SrTa₂O₆, LaLuO₃ and a bismuth borate.", "electronic_dielectric_constant": 4.45, "static_dielectric_constant": 18.1, "mean_born_charges_e": {"Nb": 5.83, "O": -2.37, "Si": 4.16, "Ti": 5.06}}, "run_times": ["r²SCAN+rVV10 relaxation, perturbation theory with a field and Allen–Feldman sums in our DFT code (100 atoms): 500 s on 16 vCPUs (AMD EPYC)."]}